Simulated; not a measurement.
{"formula": "ThCuPO", "space_group": "P4/nmm", "property": "plasma frequency and Fermi velocity", "method": {"name": "r²SCAN", "program": "The DFT code and BoltzTraP2 26.3.1", "known_error": "In our tests on 28 metals, its plasma frequencies missed the measured ones by 13% in the median and were mostly too high, most of all in the magnets Fe and FeSn, at 1.7 and 2.6 times the measured."}, "notes": ["BoltzTraP2 interpolated the bands from 6900 irreducible k-points. The sums over the Fermi surface are at 300 K, without spin–orbit coupling. The plasma frequency is Drude's, unscreened. All electrons are taken to have one mean free path λ, which isn't calculated. Correlations that make electrons heavier are left out.", "The remaining notes are on the crystal's structure and ground state.", "r²SCAN puts Cu's and Ag's filled d levels too high, so such a compound's gap is typically 0.6 to 1.1 eV too narrow, and can close."], "caution": "Some of these results are doubtful; see the notes after them.", "values": {"plasma_frequency_eV": 0.77, "rms_fermi_velocity_1e5_m_per_s": 3.12, "resistivity_times_mean_free_path_1e-16_ohm_m2": 285, "lowest_plasma_frequency_eV": 0.39, "highest_plasma_frequency_eV": 0.9, "resistivity_times_mean_free_path_along_best_axis_1e-16_ohm_m2": 219, "resistivity_times_mean_free_path_along_worst_axis_1e-16_ohm_m2": 718}, "structure": {"origin_choice": 2, "cell": {"a": 3.893, "c": 8.303}, "sites": [["Th", "2c", 0.25, 0.25, 0.3335], ["Cu", "2a", 0.75, 0.25, 0], ["P", "2c", 0.25, 0.25, 0.8319], ["O", "2b", 0.75, 0.25, 0.5]], "relaxed_in": "r²SCAN", "starting_structure": "a calculated one from the Materials Project"}, "ground_state": {"method": "r²SCAN", "program": "dft", "energy_above_hull_meV_per_atom": 0, "magnetic_order": "none"}, "notes_on_the_results": {"notes": ["The plasma frequency is 0.90 eV in the ab plane and 0.39 along c, with a root mean square of 0.77. On their own k-mesh, these sums have 0.036 states per eV and atom at the Fermi level.", "The resistivity times λ is 219 × 10⁻¹⁶ Ω m² in the ab plane and 718 along c, with a harmonic mean of 285.", "In this method it has few carriers, whose number rests on a slight overlap of the bands, so these figures are only rough."]}, "run_times": {"this_property": ["r²SCAN single point with band energies, 2 runs (8 atoms, 384 k-points): 13 s (bands at 72 k-points) and 16 s (bands at 165 k-points) on 4 vCPUs (AMD EPYC).", "r²SCAN single point with band energies, 13 runs (8 atoms, 384 k-points): from 8 s (bands at 320 k-points) to 41 s (bands at 1,296 k-points) on 16 vCPUs, summing to 3.8 min.", "BoltzTraP2, band interpolation and Boltzmann transport, 5 runs (8 atoms, 4 bands): from 3 s (72 irreducible k-points) to 43 s (2,592 irreducible k-points) on 4 vCPUs (AMD EPYC), summing to 62 s.", "BoltzTraP2, band interpolation and Boltzmann transport (8 atoms, 4 bands, 6,900 irreducible k-points): 3.4 min on 32 vCPUs (AMD EPYC).", "Together these used 2.9 vCPU-hours."]}}